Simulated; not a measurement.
{"formula": "InP", "space_group": "P6_3mc", "property": "a calculation that gave no result", "of": {"calculation": "a search for hops corrected by DFT", "settings": {"ion": "P", "by": "vacancy", "directions": 3}}, "method": {"name": "a search for hops corrected by DFT, for the crystal as relaxed in r²SCAN+rVV10", "program": "UPET 0.3.1, and the DFT code"}, "notes": ["The remaining notes are on the crystal's structure and ground state.", "The gap in r²SCAN+rVV10 is typically 20 to 30% too narrow, by our tests."], "structure": {"cell": {"a": 4.155, "c": 6.82}, "sites": [["In", "2b", "1/3", "2/3", 0], ["P", "2b", "1/3", "2/3", 0.3745]], "relaxed_in": "r²SCAN+rVV10", "starting_structure": "a calculated one from the Open Quantum Materials Database"}, "ground_state": {"method": "r²SCAN+rVV10", "program": "dft", "energy_above_hull_meV_per_atom": 0, "magnetic_order": "none"}, "notes_on_the_results": {"notes": ["No barrier is given for P by vacancies in all three directions, since DFT moves the saddle's atoms so far from the learned potential's places that it may be another one. The search ran in the learned potential PET-MAD, in a supercell of 48 atoms that repeats every 10.8 Å, with the crystal's lattice held. The vacancy is made by removing P³⁻, against a uniform background charge. A real vacancy may take a lower charge than that. Energies are counted from the vacancy's lowest form, and the potential's values, with the same correction for the cell's size, are in brackets. Those values and all of the potential's other figures below come from structures that the potential relaxed and DFT didn't. The hop calculated in r²SCAN+rVV10 is one of 4.17 Å, with its saddle at 2.48 eV (2.76). The potential's own energies, on structures that it relaxed and DFT didn't, give 2.76 eV. Taken as they stand, DFT's give a path in all three directions at 2.48 eV, which includes +0.02 eV for the cell's size, from structures that the potential relaxed and DFT didn't. That figure fails a check, so it may be far off, and doesn't count as a value. In the supercell the potential has 2.03 eV for the saddle that limits its own easiest path, and on the same structures, with no atom moved, a second potential, PET-OMat, has 1.82 eV."]}, "run_times": {"this_calculation": ["The learned potential PET-MAD, relaxations and nudged elastic bands for a vacancy's hops, then single points of the smaller cell in PET-OMat (47 atoms, at least 3 paths, minima and saddles relaxed again with 191 atoms): 5.4 min on 16 vCPUs (AMD EPYC).", "The learned potential PET-MAD, finite-difference Hessian to precondition DFT's steps, 2 runs (47 atoms): 28 to 43 s each on 4 vCPUs.", "r²SCAN+rVV10 single point, 20 runs (47 atoms, 1 k-point, charged cell): 12 to 20 s each on 4 vCPUs (AMD EPYC), summing to 5.5 min.", "Together these used 1.9 vCPU-hours."]}}